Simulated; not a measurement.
{"formula": "KLiReBr6", "space_group": "P-31c", "property": "Bader charges", "method": {"name": "r²SCAN+rVV10, with Bader's analysis of the density", "program": "our DFT code", "known_error": "In our tests on over 100 crystals, our DFT code's and VASP's mean charges of an element differed by 0.01 e in the median, and by about 0.3 e at most, in perchlorates, where our DFT code's match a calculation with all the electrons."}, "notes": ["A Bader charge is not an oxidation state: in a salt it's usually smaller, and in an alloy it also counts how the atoms share the space.", "Our own script averages the atoms' charges, and gives any maximum of the density on a bond between two like atoms of a non-metal or metalloid to those atoms.", "The values leave out spin–orbit coupling.", "The remaining notes are on the crystal's structure and ground state.", "Without a U, the gap in r²SCAN+rVV10 of a compound with moments on an open d shell can be several times too narrow.", "With spin–orbit coupling a gap in r²SCAN+rVV10 is usually too narrow, so it needn't be nearer the real one than the gap without.", "The magnetic orders were compared without spin–orbit coupling, which is strong on Re, and can change which is lowest.", "r²SCAN+rVV10 can choose the wrong magnetic order, or give one to a crystal that really has none."], "caution": "The crystal's structure or ground state is in some doubt; see the notes after the results.", "structure": {"cell": {"a": 6.773, "c": 13.948}, "sites": [["K", "2b", 0, 0, 0], ["Li", "2c", "1/3", "2/3", 0.25], ["Re", "2d", "2/3", "1/3", 0.25], ["Br", "12i", 0.0195, 0.376, 0.6451]], "relaxed_in": "r²SCAN+rVV10", "starting_structure": "a calculated one from the Alexandria database"}, "values": {"mean_charges_e": {"K": 0.85, "Li": 0.91, "Re": 1.51, "Br": -0.55}, "mean_basin_volumes_Å3": {"K": 21.9, "Li": 3.8, "Re": 15.0, "Br": 38.5}}, "ground_state": {"method": "r²SCAN+rVV10", "program": "our DFT code", "energy_above_hull_meV_per_atom": 49, "magnetic_order": "antiferromagnetic"}, "notes_on_the_results": {"notes": ["The remaining notes are on the crystal's structure and ground state.", "The ground state's band edges weren't searched for again with spin–orbit coupling, so its gap with that may be too wide."]}, "run_times": {"this_property": ["Our DFT code, r²SCAN+rVV10 single point with Bader charges (36 atoms, 54 k-points, spin-polarised): 1.8 min on 16 vCPUs (Intel Xeon)."]}}